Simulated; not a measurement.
{"formula": "Zr4CSb2As", "space_group": "P-3m1", "property": "optical response and colour of a metal", "method": {"name": "r²SCAN", "program": "dft", "known_error": "In our tests on 21 metals, its reflectance near 633 nm missed the measured one by 4 percentage points in the median, but by 19 to 28 in copper, TiN and AuAl₂, and in an earlier test by 38 in VN."}, "notes": ["The spectrum is that of independent particles, without local fields or spin–orbit coupling. The free electrons' damping isn't calculated, but taken as 0.1 eV. The transitions between bands are smeared by 0.1 eV, and their lifetimes, which would smooth peaks and dips, are left out.", "A reflectance is a flat surface's at normal incidence, and the colour is that of its mirror reflection in daylight. They and ε are means over polarisations. The film is free-standing and has that mean ε, and the sunlight is AM1.5G. The sphere is far smaller than the wavelength, and a value for a range is a mean over photon energy.", "The lowest plasmon is taken as the first energy at which ε₁ rises through zero with an ε₂ under 2, or under 5 if that zero is sharp. The strongest peak of energy loss can lie far higher. Over 8 eV ε₁ often grazes zero, so the plasmon can be many eV wide, and another zero could have counted. Its energy hasn't been tested against measurement."], "values": {"unscreened_plasma_energy_of_free_electrons_eV": 3.14, "least_unscreened_plasma_energy_over_polarisations_eV": 2.79, "polarisation_of_plasmon_and_onset": "across c", "lowest_plasmon_eV": 17.78, "interband_onset_eV": null, "reflectance_percent": {"450 nm": 46, "550 nm": 51, "633 nm": 55, "650 nm": 54}, "permittivity_at_633_nm": {"ε1": 3.0, "ε2": 24}, "interband_ε2": {"0.5 eV": 38, "0.75 eV": 29, "1 eV": 29, "1.25 eV": 27, "1.5 eV": 22, "2 eV": 24, "3 eV": 13, "5 eV": 9.5}, "colour_CIELAB": {"L*": 77, "a*": 2, "b*": 6, "C*": 6}, "sunlight_absorbed_by_an_opaque_piece_percent": 47, "daylight_through_a_10_nm_film_percent": 25, "width_of_hyperbolic_range_eV": 0.0, "absorption_of_a_small_sphere_in_water_um2_per_um3": {"400 to 700 nm": 15, "700 to 1350 nm": 5.1}, "mean_interband_ε2_from_800_to_2500_nm": 28}, "structure": {"cell": {"a": 3.695, "c": 13.662}, "sites": [["Zr", "2d", "1/3", "2/3", 0.0861], ["Zr", "2d", "1/3", "2/3", 0.3851], ["C", "1a", 0, 0, 0], ["Sb", "2d", "1/3", "2/3", 0.761], ["As", "1b", 0, 0, 0.5]], "relaxed_in": "r²SCAN", "starting_structure": "a calculated one from the Open Quantum Materials Database"}, "ground_state": {"method": "r²SCAN", "program": "dft", "energy_above_hull_meV_per_atom": 96, "magnetic_order": "none"}, "notes_on_the_results": {"notes": ["The free electrons' plasma energy is 3.14 eV (3.3 across c and 2.8 along c). The plasmon is given for light polarised across c, where the crystal conducts best. That polarisation's ε₁ first rises through zero at 0.81 eV, but with an ε₂ of 28 that is too damped to count as a plasmon. The lowest zero that is sharp, or has little loss, is the plasmon at 17.78 eV.", "For light polarised across c, the ε₂ of the transitions between bands is already over 1 at 0.3 eV, the lowest energy that is looked at, so no onset is given. A clear window, in which it stays under 1 just above the plasmon, is looked for only where the plasmon lies under 5 eV.", "The absorption of a small sphere of it in water has no strong, clear peak between 0.5 and 5 eV, but rises to 45 μm² per μm³ by 5 eV. The sphere's plasmon needs ε₁ near −3.5 and a small ε₂.", "From 5.29 eV to 5.91 eV, ε₁ is negative for one polarisation and positive for another, and that is the widest of several such stretches. But to count as hyperbolic it has to be larger in size than ε₂ in both, and no such range is 0.05 eV wide. Within that stretch it comes nearest at 5.52 eV, where ε is 1.3 + 8.4i across c and −2.1 + 13i along c."]}, "run_times": {"this_property": ["r²SCAN single point with independent-particle optics (8 atoms, 450 k-points, 116 bands, k·p interpolation between the k-points): 92 s on 4 vCPUs (Intel Xeon)."]}}